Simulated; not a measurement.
{"formula": "Rb3CrF7", "space_group": "P4/mbm", "property": "dielectric response", "method": {"name": "r²SCAN+U (U = 1 eV on Cr) finite displacements for the vibrations and the Born charges, by forces and Berry phases, and HSE06 perturbation theory for the electronic permittivity, at 0 K, in its magnetic order", "program": "dft", "known_error": "In our tests of this method on magnetic insulators in which HSE06 gave a value, most of them with a U, the electronic permittivity was typically 5% from the measured one (12 crystals, whose mean errors reached 10%), and the static one typically 7% (15, many measured at room temperature, whose mean errors reached 21%)."}, "notes": ["Perturbation theory here doesn't take r²SCAN with spin, so the electronic permittivity is HSE06's, on the same structure.", "The indices and the reflectance, at normal incidence, hold well below the gap and above the vibrations, and the polarisability is by Clausius and Mossotti's relation. A single permittivity is a mean over directions, and the single index and the reflectance follow from the mean electronic permittivity. The principal indices are listed lowest first, and the birefringence is their spread.", "Tensors have x along a and y in the plane of a and b, and a Born tensor is that of the atom at its site's listed position, with a row for each direction of the field. An element's sites are numbered in the structure's order.", "The listed frequencies are harmonic, at Γ and transverse, with each degenerate set given once. Stability away from Γ wasn't calculated.", "The remaining notes are on the crystal's structure and ground state.", "In our tests on five chlorides and bromides, the gap in r²SCAN with a U was up to 1.5 eV too narrow. We have tested no fluoride, whose gap may be several eV too narrow.", "r²SCAN+U can choose the wrong magnetic order, or give one to a crystal that really has none."], "caution": "Some of these results are doubtful; see the notes after them.", "structure": {"cell": {"a": 8.054, "c": 5.835}, "sites": [["Rb", "2a", 0, 0, 0], ["Rb", "4h", 0.1909, 0.6909, 0.5], ["Cr", "2d", 0, 0.5, 0], ["F", "2b", 0, 0, 0.5], ["F", "4g", 0.1632, 0.6632, 0], ["F", "8k", 0.3891, 0.8891, 0.2222]], "relaxed_in": "r²SCAN+U (U = 1 eV on Cr)", "starting_structure": "a measured one from the Crystallography Open Database"}, "values": {"static_permittivity": 8.0, "electronic_permittivity": 2.19, "ionic_permittivity": 5.81, "refractive_index": 1.48, "principal_refractive_indices": [1.471, 1.471, 1.495], "birefringence": 0.024, "reflectance_below_the_gap": 0.037, "electronic_polarisability_Å3_per_formula_unit": 12.8, "static_permittivity_tensor": [[8.4, 0, 0], [0, 8.4, 0], [0, 0, 7.2]], "electronic_permittivity_tensor": [[2.17, 0, 0], [0, 2.17, 0], [0, 0, 2.24]], "born_charges_e": [{"site": "Rb1", "mean": 1.23, "tensor": [[1.26, 0, 0], [0, 1.26, 0], [0, 0, 1.18]]}, {"site": "Rb2", "mean": 1.28, "tensor": [[1.22, 0.09, 0], [0.09, 1.22, 0], [0, 0, 1.39]]}, {"site": "Cr", "mean": 3.83, "tensor": [[3.68, -0.16, 0], [-0.16, 3.68, 0], [0, 0, 4.13]]}, {"site": "F1", "mean": -1.21, "tensor": [[-1.2, 0.04, 0], [-0.04, -1.2, 0], [0, 0, -1.23]]}, {"site": "F2", "mean": -1.04, "tensor": [[-1.21, -0.54, 0], [-0.54, -1.21, 0], [0, 0, -0.71]]}, {"site": "F3", "mean": -1.08, "tensor": [[-0.94, -0.34, 0.44], [-0.34, -0.94, 0.44], [0.44, 0.44, -1.36]]}], "infrared_active_frequencies_cm-1": [47, 57, 69, 73, 91, 116, 117, 128, 128, 158, 187, 213, 301, 320, 333, 589, 616, 645], "permittivity_that_each_adds": [1.33, 0.63, 0.34, 0.25, 0.04, 0.38, 0.03, 1.08, 1.13, 0.03, 0.02, 0.0, 0.03, 0.04, 0.01, 0.29, 0.16, 0.02], "other_optical_frequencies_cm-1": [44, 51, 62, 72, 75, 77, 90, 93, 95, 106, 111, 119, 119, 200, 210, 212, 269, 277, 283, 316, 317, 322, 498, 502, 512, 614, 615, 616], "highest_polar_longitudinal_frequency_cm-1": 685}, "ground_state": {"method": "r²SCAN+U", "program": "dft", "energy_above_hull_meV_per_atom": 2, "magnetic_order": "antiferromagnetic", "kind_of_order_is_decided_in_this_method": false}, "notes_on_the_results": {"notes": ["Of the 5.81 that the ions add to the mean permittivity, 1.33 comes from the vibration at 47 cm⁻¹ (kinetic energy 78% Rb and 16% F), 1.13 from that at 128 cm⁻¹ (92% F) and 1.08 from that at 128 cm⁻¹ (52% F and 45% Rb). The polar vibrations' mean frequency, weighted by what each adds and taken over inverse squares, is 73 cm⁻¹.", "The lowest optical vibration's kinetic energy is 75% Rb and 25% F, and the highest one's 56% F and 44% Cr.", "Where the gap without exact exchange is narrow or closed, as it is here, HSE06's electronic permittivity can be far off.", "The structure's symmetry forbids piezoelectricity.", "For comparison, the crystal was relaxed again and calculated wholly in PBEsol, with a U of 2.8 eV on Cr. Its volume there is 0.1% larger. Its gap on the k-mesh is then 0.85 eV. That gives a mean electronic permittivity of 2.37 and no firm static one, with the lowest vibration at 171i cm⁻¹. That relaxation, and any run in PBEsol with phonons or Berry phases, count in this record's times, but not in its values.", "The remaining notes are on the crystal's structure and ground state.", "The magnetic order is undecided, since the lowest states are too close to rank with confidence."]}, "run_times": {"this_property": ["r²SCAN+U finite-difference Γ-point phonons with their ground state, 2 runs (22 atoms, spin-polarised): 10 min (72 k-points) and 23 min (216 k-points) on 16 vCPUs (AMD EPYC).", "r²SCAN+U single point with Berry-phase polarisation, 17 runs (22 atoms, 175 k-points, spin-polarised): 21 s to 2.0 min each on 16 vCPUs (AMD EPYC), summing to 16 min.", "HSE06 single point (22 atoms, 24 k-points, spin-polarised): 2.6 min on 16 vCPUs (Intel Xeon).", "HSE06 DFPT permittivity and Born charges with their ground state (22 atoms, 24 k-points, further k-points of its own for the field's response, spin-polarised): 6.2 min on 32 vCPUs (AMD EPYC).", "PBEsol+U single point, 4 runs (22 atoms, spin-polarised): from 12 s (16 k-points, light settings) to 18 s (24 k-points) on 4 vCPUs (AMD EPYC), summing to 60 s.", "PBEsol+U single point, 2 runs (22 atoms, spin-polarised): 16 s (128 k-points) and 16 s (175 k-points) on 16 vCPUs (AMD EPYC).", "PBEsol+U search for the lowest filling of the orbitals, 2 runs (22 atoms, 8 k-points, spin-polarised, light settings): 9 to 89 s each on 4 vCPUs (AMD EPYC).", "PBEsol+U relaxation (22 atoms, 48 k-points, spin-polarised, 5 steps): 15 s on 16 vCPUs (AMD EPYC).", "PBEsol+U single point with band energies, 2 runs (22 atoms, 175 k-points, spin-polarised): 20 s (bands at 36 k-points) and 27 s (bands at 85 k-points) on 16 vCPUs (AMD EPYC).", "PBEsol+U DFPT Γ-point phonons, permittivity and Born charges with their ground state (22 atoms, 72 k-points, 288-point k-mesh for the field's response in a reduced basis, spin-polarised): 39 min on 16 vCPUs (AMD EPYC).", "Together these used 28 vCPU-hours."]}}